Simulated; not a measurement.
{"formula": "ScPd5Zn4", "space_group": "P4/mmm", "property": "plasma frequency and Fermi velocity", "method": {"name": "r²SCAN", "program": "The DFT code and BoltzTraP2 26.3.1", "known_error": "In our tests on 28 metals, its plasma frequencies missed the measured ones by 13% in the median and were mostly too high, most of all in the magnets Fe and FeSn, at 1.7 and 2.6 times the measured."}, "notes": ["BoltzTraP2 interpolated the bands from 2205 irreducible k-points. The sums over the Fermi surface are at 300 K, without spin–orbit coupling. The plasma frequency is Drude's, unscreened. All electrons are taken to have one mean free path λ, which isn't calculated. Correlations that make electrons heavier are left out."], "structure": {"cell": {"a": 3.185, "c": 14.486}, "sites": [["Sc", "1a", 0, 0, 0], ["Pd", "1d", 0.5, 0.5, 0.5], ["Pd", "2h", 0.5, 0.5, 0.1092], ["Pd", "2h", 0.5, 0.5, 0.3046], ["Zn", "2g", 0, 0, 0.2101], ["Zn", "2g", 0, 0, 0.4025]], "relaxed_in": "r²SCAN", "starting_structure": "a calculated one from the Alexandria database"}, "values": {"plasma_frequency_eV": 5.42, "rms_fermi_velocity_1e5_m_per_s": 7.66, "resistivity_times_mean_free_path_1e-16_ohm_m2": 13.3, "lowest_plasma_frequency_eV": 3.69, "highest_plasma_frequency_eV": 6.1, "resistivity_times_mean_free_path_along_best_axis_1e-16_ohm_m2": 10.7, "resistivity_times_mean_free_path_along_worst_axis_1e-16_ohm_m2": 26.1}, "ground_state": {"method": "r²SCAN", "program": "dft", "energy_above_hull_meV_per_atom": 34, "magnetic_order": "none"}, "notes_on_the_results": {"notes": ["The plasma frequency is 6.10 eV in the ab plane and 3.69 along c, with a root mean square of 5.42. On their own k-mesh, these sums have 0.28 states per eV and atom at the Fermi level.", "The resistivity times λ is 10.7 × 10⁻¹⁶ Ω m² in the ab plane and 26.1 along c, with a harmonic mean of 13.3."]}, "run_times": {"this_property": ["r²SCAN single point with band energies (10 atoms, 288 k-points, bands at 63 k-points): 22 s on 4 vCPUs (AMD EPYC).", "r²SCAN single point with band energies, 9 runs (10 atoms, 288 k-points): from 10 s (bands at 144 k-points) to 29 s (bands at 1,102 k-points) on 16 vCPUs (AMD EPYC), summing to 2.7 min.", "BoltzTraP2, band interpolation and Boltzmann transport, 5 runs (10 atoms, 7 bands): from 7 s (63 irreducible k-points) to 40 s (2,205 irreducible k-points) on 4 vCPUs (AMD EPYC), summing to 75 s.", "Together these used 49 vCPU-minutes."]}}